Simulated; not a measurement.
{"formula": "YbOBr", "space_group": "P4/nmm", "property": "electric field gradients and quadrupole couplings", "method": {"name": "r²SCAN+rVV10", "program": "dft", "known_error": "In our tests on 74 crystals, none a known magnet or with a U, 83 quadrupole couplings lay typically 10% from the measured ones, but small ones can be far off, and in four salts with nearly degenerate d orbitals Fe's Mössbauer splittings were mostly 1.6 to 3 times too large."}, "notes": ["The gradients are for atoms at rest. Vzz is the tensor's principal value of largest size. A coupling is the size of eQVzz/h, for the isotope's tabulated quadrupole moment Q (Stone, IAEA, INDC(NDS)-0833, 2021).", "Spin–orbit coupling is left out, which can move the gradients at and beside Yb. In our tests it moved some heavy elements' by next to nothing, and Bi's in Bi₂Se₃ by over half.", "The gradients are those of the magnetic state, whose order, uneven filling of the orbitals or slight distortion can give a site a gradient or an asymmetry that the structure's symmetry forbids. Where it makes a site's atoms differ, the largest is given. An NQR line leaves out the hyperfine field of that order, which would split it.", "The remaining notes are on the crystal's structure and ground state.", "r²SCAN binds trivalent Yb too weakly, by about 0.6 eV for each Yb atom beyond its usual error, and divalent YbCl₂ by 0.4, in our tests against measurement. It also puts Yb's filled 4f levels too high, which narrows the gap of a compound of divalent Yb or closes it.", "The ground state's two gaps alone don't show whether spin–orbit coupling has inverted the bands.", "Beside the open 4f shell of trivalent Ce, Eu or Yb, the gap in r²SCAN+rVV10 usually opens at the 4f levels, and was 4 to 8 times too narrow in our tests on five oxides.", "r²SCAN+rVV10 can choose the wrong magnetic order, or give one to a crystal that really has none."], "caution": "The crystal's structure or ground state is in some doubt; see the notes after the results.", "structure": {"origin_choice": 2, "cell": {"a": 3.746, "c": 8.318}, "sites": [["Yb", "2c", 0.25, 0.25, 0.1362], ["O", "2a", 0.75, 0.25, 0], ["Br", "2c", 0.25, 0.25, 0.6687]], "relaxed_in": "r²SCAN+rVV10", "starting_structure": "a measured one from the Crystallography Open Database"}, "values": {"sites": {"Yb": {"Vzz_1e21_V_per_m2": null}, "O": {"Vzz_1e21_V_per_m2": -0.124, "asymmetry": 0.0, "isotope": "17O", "quadrupole_coupling_size_MHz": 0.077, "highest_NQR_line_MHz": 0.023}, "Br": {"Vzz_1e21_V_per_m2": -8.17, "asymmetry": 0.0, "Vzz_axis": "along c", "isotope": "79Br", "quadrupole_coupling_size_MHz": 61.0, "highest_NQR_line_MHz": 30.5}}}, "ground_state": {"method": "r²SCAN+rVV10", "program": "dft", "energy_above_hull_meV_per_atom": 5, "magnetic_order": "ferromagnetic", "kind_of_order_is_decided_in_this_method": false}, "notes_on_the_results": {"notes": ["In 10²¹ V/m², Vzz comes out as +16.8 (asymmetry 0.00) at Yb. That isn't given as a value, since the f shell may be partly filled, and this calculation can't be relied on for which of its orbitals are filled.", "By Löwdin's projections, Br's p orbital along the axis of Vzz holds 1.82 electrons, and the two across it 1.76 each on average. These counts move charge from anions to cations, so they compare only between sites with like neighbours, and to about 0.03 electron. In our tests an imbalance of under 0.2 electron followed the gradient poorly.", "The remaining notes are on the crystal's structure and ground state.", "The crystal lies 5 meV per atom above another structure of this formula, one built by analogy with a form of YbOCl, in space group R-3m.", "The magnetic order is undecided, since the lowest states are too close to rank with confidence."]}, "run_times": {"this_property": ["r²SCAN+rVV10 single point with electric field gradients (6 atoms, 512 k-points, spin-polarised): 45 s on 4 vCPUs (AMD EPYC).", "r²SCAN+rVV10 single point (6 atoms, 512 k-points, spin-polarised): 49 s on 4 vCPUs (AMD EPYC).", "Together these used 6.3 vCPU-minutes."]}}